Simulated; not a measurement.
{"formula": "BaY2S4", "space_group": "Pnma", "property": "vacancy", "of": {"defect": "S vacancy", "site": ["S", "4c", 0.478, 0.25, 0.283], "charge": 0}, "method": {"name": "r²SCAN+rVV10 supercell, relaxed in a fixed cell", "program": "dft", "known_error": "In 25 pure metals the vacancy's energy was 0.3 eV from the measured one on average and up to 1.1 eV off, and five vacancies other than O's in compounds with a gap were 0.2 to 1.1 eV too low; no alloy or metallic compound was checked, and of magnetic compounds only two oxides, whose O vacancies were 0.3 and 0.9 eV too high."}, "notes": ["It is in a supercell of 84 atoms that repeats every 12.1 Å.", "In the compound the chemical potential of S is at most its element's, and wherever it is lower, the vacancy costs less by as much.", "This functional tends to spread electrons that may really be localised, with a distortion and a deep level, and no starting structure was made to localise a single one.", "Only the neutral defect was calculated, though in a crystal with a gap a charged one may cost less.", "An element's sites are numbered in the order in which the structure lists them.", "The remaining notes are on the crystal's structure and ground state.", "The gap in r²SCAN+rVV10 is typically 20 to 30% too narrow, by our tests."], "values": {"formation_energy_with_its_atom_put_in_its_element_eV": 4.81, "the_same_with_no_atom_moved_eV": 5.15, "element_as": "orthorhombic S₈ (space group Fddd)", "change_of_net_moment_muB": null}, "structure": {"cell": {"a": 12.217, "b": 4.031, "c": 14.492}, "sites": [["Ba", "4c", 0.2424, 0.25, 0.1618], ["Y", "4c", 0.0678, 0.25, 0.3916], ["Y", "4c", 0.0788, 0.25, 0.8984], ["S", "4c", 0.0818, 0.25, 0.5774], ["S", "4c", 0.2925, 0.25, 0.8358], ["S", "4c", 0.3748, 0.25, 0.5234], ["S", "4c", 0.478, 0.25, 0.283]], "relaxed_in": "r²SCAN+rVV10", "starting_structure": "a calculated one from the Materials Project"}, "ground_state": {"method": "r²SCAN+rVV10", "program": "dft", "energy_above_hull_meV_per_atom": 0, "magnetic_order": "none"}, "notes_on_the_results": {"notes": ["Of the sites that DFT relaxed, the cheapest is S4.", "Relaxing moves the nearest atoms: 3 Y by 0.10 Å outwards on average.", "It has a moment of 0.84 μB. This cell's electrons don't divide between the spins in whole numbers, as a lone defect's would, so its moment is unsure. The crystal's gap in r²SCAN+rVV10 is 2.09 eV, and the vacancy leaves 1.0 electrons in it, about 1.5 eV above the valence band, and 1.0 electrons in the conduction band or near it. Electrons or holes crowd the band of so small a cell, and an estimate of that, 0.22 eV, has been taken off the energy. Even so, the vacancy's energy can lie 0.5 eV from a lone one's.", "A learned potential (PET-OMat) gave DFT its first guesses, and found no other low minimum by pushing the atoms around this vacancy. Also relaxed: S3, 0.08 eV higher (its largest move is Y's 0.08 Å and its highest filled level lies about 2.3 eV above the valence band); S1, 0.12 eV higher (its largest move is Y's 0.08 Å and its highest filled level lies about 2.2 eV above the valence band); S2, 0.54 eV higher (its largest move is S's 0.04 Å and its highest filled level lies about 2.0 eV above the valence band)."]}, "run_times": {"this_property": ["The learned potential PET-OMat, relaxations of a supercell with a vacancy (83 atoms, 4 defect positions): 52 s on 16 vCPUs (AMD EPYC).", "r²SCAN+rVV10 relaxation in a fixed cell, 8 runs (4 k-points): from 40 s (83 atoms, 5 steps) to 2.7 min (83 atoms, spin-polarised, 5 steps) on 16 vCPUs (Intel Xeon), summing to 13 min.", "r²SCAN+rVV10 single point, 15 runs (83 atoms): from 25 s (4 k-points) to 5.9 min (4 k-points, spin-polarised) on 16 vCPUs, summing to 30 min.", "r²SCAN+rVV10 single point, 2 runs (28 atoms): 14 s (24 k-points) and 16 s (12 k-points) on 4 vCPUs.", "Together these used 12 vCPU-hours.", "Its runs, timed or not, include those on the perfect crystal, but not any shared ones behind its element's energy."]}}